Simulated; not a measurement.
{"formula": "CaNi5Sn3", "space_group": "Cmcm", "property": "Mössbauer parameters", "of": {"nucleus": "119Sn"}, "method": {"name": "r²SCAN", "program": "dft", "known_error": "In our tests its isomer shifts missed 27 measured ones by 0.12 mm/s on average, and its splittings were typically a quarter off, and too large for tin(II)."}, "notes": ["The parameters are for atoms at rest. Velocities are for the γ ray of 23.87 keV. The splitting has the sign of eQVzz, for the excited level's tabulated quadrupole moment Q of −132 mb (Stone, IAEA, INDC(NDS)-0833, 2021). A site's number counts its element's sites in the structure's order.", "The isomer shift is against CaSnO₃ or SnO₂, from the density at the nucleus by a straight line that is fitted to the measured shifts of 27 sites. How well it ranks similar crystals hasn't been tested.", "Spin–orbit coupling is left out, which can move the gradients at and beside Sn. In our tests it moved some heavy elements' by next to nothing, and Bi's in Bi₂Se₃ by over half."], "caution": "The crystal's structure or ground state is in some doubt; see the notes after the results.", "structure": {"cell": {"a": 4.086, "b": 13.086, "c": 11.552}, "sites": [["Ca", "4c", 0, 0.2374, 0.25], ["Ni", "4a", 0, 0, 0], ["Ni", "8f", 0, 0.1787, 0.568], ["Ni", "8f", 0, 0.4515, 0.1317], ["Sn", "4c", 0, 0.9386, 0.25], ["Sn", "8f", 0, 0.3678, 0.5604]], "relaxed_in": "r²SCAN", "starting_structure": "a guess, made by putting other elements into a known structure and scaling its cell"}, "values": {"sites": {"Sn1": {"isomer_shift_mm_per_s": 1.61, "quadrupole_splitting_mm_per_s": -2.04, "Vzz_1e21_V_per_m2": 22.4, "asymmetry": 0.78, "Vzz_axis": "along b"}, "Sn2": {"isomer_shift_mm_per_s": 1.75, "quadrupole_splitting_mm_per_s": 1.08, "Vzz_1e21_V_per_m2": -13.0, "asymmetry": 0.03, "Vzz_axis": "at 23° to its shortest bond (to Ni)"}}, "mean_isomer_shift_mm_per_s": 1.71}, "ground_state": {"method": "r²SCAN", "program": "dft", "energy_above_hull_meV_per_atom": 85, "magnetic_order": "none"}, "notes_on_the_results": {"notes": ["By Löwdin's projections, Sn1's valence shell holds 1.44 s and 3.12 p electrons, of which the p orbital along the axis of Vzz holds 0.94 electrons, and the two across it 1.09 each on average; Sn2's valence shell holds 1.50 s and 3.11 p electrons, of which the p orbital along the axis of Vzz holds 1.11 electrons, and the two across it 1.00 each on average. These counts move charge from anions to cations, so they compare only between sites with like neighbours, and to about 0.03 electron. In our tests an imbalance of under 0.2 electron followed the gradient poorly. In a few test crystals an s electron was worth about +3.6 mm/s of shift, and a p electron −0.4.", "The remaining notes are on the crystal's structure and ground state.", "The crystal's relaxation moved far from the starting structure."]}, "run_times": {"this_property": ["r²SCAN single point with electric field gradients, 2 runs (18 atoms): 36 s (288 k-points) and 42 s (648 k-points) on 16 vCPUs (Intel Xeon).", "r²SCAN single point (18 atoms, 288 k-points): 53 s on 16 vCPUs (Intel Xeon).", "Together these used 35 vCPU-minutes."]}}